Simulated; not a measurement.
{"formula": "Bi2Fe4O9", "space_group": "Pbam", "property": "magnetic ground state among collinear orders", "method": {"name": "r²SCAN+U (U = 2.5 eV on Fe)", "program": "dft", "known_error": "On oxides and halides with a U in our tests, it told rightly whether a magnet has a net moment or is an antiferromagnet in 158 of 184, missed measured ordered moments by 0.3 μB on average, and gave an order to 10 of 11 that really have none."}, "notes": ["The moments are spins alone, and a site's is that within a sphere whose radius is about 0.4 of its atom's shortest bond.", "A label such as Fe1 counts that element's sites, in the structure's order.", "The values with spin–orbit coupling rest on a further run, with no atom moved and the spins started along c. All the others leave it out.", "In our tests on oxides, the gap in r²SCAN with a U missed measured ones by 0.5 eV on average, and was about as often too wide as too narrow."], "caution": "Some of these results are doubtful; see the notes after them.", "values": {"magnetic_order": "antiferromagnetic", "kind_of_order_is_decided_in_this_method": true, "net_moment_μB_per_formula_unit": 0.0, "site_moments_μB": {"Fe1": [3.95, -3.95], "Fe2": [3.69, -3.69], "O3": [0.06, -0.06], "O4": [0.18, -0.18, 0.02, -0.02]}, "with_spin_orbit": {"sizes_of_spin_moments_μB": {"Fe": {"from": 3.68, "to": 3.95}, "O": {"from": 0.0, "to": 0.18}}}, "without_it_on_the_same_k_points": {"sizes_of_spin_moments_μB": {"Fe": {"from": 3.68, "to": 3.95}, "O": {"from": 0.0, "to": 0.18}}}, "list_of_orders": [{"order": "the ground state's order (spins opposed in none of the Fe1–Fe1 pairs at 2.95 Å, all at 3.11 Å, half of the Fe1–Fe2 pairs at 3.39 Å, all of the Fe2–Fe2 pairs at 3.70 Å and half at 4.27 Å)", "energy_meV_per_magnetic_atom": -179}, {"order": "spins opposed in none of the Fe1–Fe1 pairs at 2.95 Å, all at 3.11 Å, all of the Fe1–Fe2 pairs at 3.39 Å, none of the Fe2–Fe2 pairs at 3.70 Å and none at 4.27 Å", "energy_meV_per_magnetic_atom": -150}, {"order": "spins opposed in none of the Fe1–Fe1 pairs at 2.95 Å, none at 3.11 Å, all of the Fe1–Fe2 pairs at 3.39 Å, none of the Fe2–Fe2 pairs at 3.70 Å and none at 4.27 Å", "energy_meV_per_magnetic_atom": -144}, {"order": "parallel spins", "energy_meV_per_magnetic_atom": 0}]}, "structure": {"cell": {"a": 8.034, "b": 8.462, "c": 6.036}, "sites": [["Bi", "4g", 0.1795, 0.3245, 0], ["Fe", "4e", 0, 0, 0.2592], ["Fe", "4h", 0.1474, 0.6638, 0.5], ["O", "2d", 0, 0.5, 0.5], ["O", "4g", 0.1504, 0.0692, 0], ["O", "4h", 0.1339, 0.0932, 0.5], ["O", "8i", 0.1304, 0.7939, 0.2415]], "relaxed_in": "r²SCAN+U (U = 2.5 eV on Fe)", "starting_structure": "a measured one from the Crystallography Open Database"}, "measured": ["The measured magnetic order is antiferromagnetic, in a noncollinear pattern, by neutron diffraction (quoted by Beauvois et al., arXiv:1909.09573, 2019).", "A real order can be non-collinear, or repeat over a longer distance than any of the few arrangements that are calculated."], "ground_state": {"method": "r²SCAN+U", "program": "dft", "energy_above_hull_meV_per_atom": 0}, "notes_on_the_results": {"notes": ["By their coarse meshes of k-points, the list's energies can be several meV off.", "Spins are parallel out to 2.91 Å, and opposed in all of the Fe1–Fe1 pairs at 3.13 Å and in half of the Fe1–Fe2 pairs at 3.41 Å. The pairs that O bridges at over 140° are Fe–O–Fe at 3.65 Å (180°), all opposed.", "This is the lowest state found from 46 collinear starts. The list's distances and energies, per Fe, are from rougher runs with fewer k-points, on the structure relaxed from parallel spins. With the two compared states relaxed and with the full k-points, this state lies 191 meV per Fe below parallel spins. The list leaves out further states, from −137 up.", "By our own fit to the orders' energies, the couplings compete. So a non-collinear order, which this search leaves out, may be lower.", "In its magnetic order, a distortion shifts atoms by up to 0.01 Å, which is averaged out in the structure that is given. Before that averaging, Fe1 has 6 O at 1.97 to 2.07 Å."]}}